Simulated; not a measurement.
{"formula": "Hf4Ru7Si6", "space_group": "Im-3m", "property": "electric field gradients and quadrupole couplings", "method": {"name": "r²SCAN", "program": "dft", "known_error": "In our tests on 74 crystals, 83 quadrupole couplings of various elements lay typically 10% from the measured ones, and within 25% four times in five, though small ones can be far off."}, "notes": ["The gradients are for atoms at rest. Vzz is the tensor's principal value of largest size. A coupling is the size of eQVzz/h, for the isotope's tabulated quadrupole moment Q (Stone, IAEA, INDC(NDS)-0833, 2021). A site's number counts its element's sites in the structure's order.", "Spin–orbit coupling is left out, which can move the gradients at and beside Hf. In our tests it moved some heavy elements' by next to nothing, and Bi's in Bi₂Se₃ by over half."], "values": {"sites": {"Hf": {"Vzz_1e21_V_per_m2": 39.3, "asymmetry": 0.0, "Vzz_axis": "along ⟨111⟩", "isotope": "177Hf", "quadrupole_coupling_size_MHz": 3201, "highest_NQR_line_MHz": 686}, "Ru1": {"Vzz_1e21_V_per_m2": 0.0}, "Ru2": {"Vzz_1e21_V_per_m2": 5.19, "asymmetry": 0.0, "isotope": "101Ru", "quadrupole_coupling_size_MHz": 57.7, "highest_NQR_line_MHz": 17.3}, "Si": {"Vzz_1e21_V_per_m2": -0.25, "asymmetry": 0.0}}}, "structure": {"cell": {"a": 7.991}, "sites": [["Hf", "8c", 0.25, 0.25, 0.25], ["Ru", "2a", 0, 0, 0], ["Ru", "12d", 0.25, 0, 0.5], ["Si", "12e", 0.3115, 0, 0]], "relaxed_in": "r²SCAN", "starting_structure": "a calculated one from the Alexandria database"}, "ground_state": {"method": "r²SCAN", "program": "dft", "energy_above_hull_meV_per_atom": 65, "magnetic_order": "none"}, "notes_on_the_results": {"notes": ["Among the atoms of Hf, Vzz lies along 4 different directions.", "At Ru2 and Si, a coarser mesh of k-points may change the gradient by up to a quarter, or by 0.04 × 10²¹ V/m² where it is small."]}, "run_times": {"this_property": ["r²SCAN single point with electric field gradients, 2 runs (17 atoms): 27 s (7×7×7 k-mesh) and 41 s (9×9×9 k-mesh) on 4 vCPUs (Intel Xeon)."]}}